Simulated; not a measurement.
{"formula": "Ca4Ir6O19", "space_group": "I23", "property": "core-level shift in X-ray photoemission", "of": {"line": "Ir 4f", "reference": "iridium, in space group 225"}, "method": {"name": "r²SCAN without spin–orbit coupling, with a core electron lifted to the Fermi level on one atom in a supercell of 58 atoms, and the valence electrons relaxed (ΔSCF). Our own script subtracts the reference crystal's result", "program": "VASP 6.6.1 (and our DFT code for the ground state's spin–orbit coupling)", "known_error": "Our only tests on magnets were ten lines of Fe, Co, Ni, NiO, Co₃Sn₂S₂, CuBi₂O₄ and VN (to which r²SCAN gives moments), of which divalent Cu's lay 1.5 eV below the measured one, and the others from 0.7 below to 0.4 above, while in ionic oxides without moments most lines were about 1 eV too high."}, "notes": ["A positive shift is a higher binding energy than the reference's. The initial-state part is from the level's depth in the ground state, and the screening part is positive where the hole is screened less well than in the reference. Satellites, vibrations and surfaces are left out.", "The level's depth is from the crystal's own cell, and the screening part from two runs of the supercell with the same settings, with the hole and without. There the hole's atom is a species of its own, and the others may have softer PAW files.", "The reference was calculated at its measured structure.", "The remaining notes are on the crystal's structure and ground state.", "Without a U, r²SCAN can turn an insulating oxide or halide with moments into a metal.", "The magnetic orders were compared without spin–orbit coupling, which is strong on Ir, and can change which is lowest.", "r²SCAN can give a metal moments that are too large, or that the real one lacks, and can choose the wrong order."], "caution": "Some of these results are doubtful; see the notes after them.", "structure": {"cell": {"a": 9.075}, "sites": [["Ca", "8c", 0.1429, 0.1429, 0.1429], ["Ir", "12e", 0.1645, 0.5, 0], ["O", "2a", 0, 0, 0], ["O", "12d", 0.3574, 0, 0], ["O", "24f", 0.0052, 0.2862, 0.3263]], "relaxed_in": "r²SCAN", "starting_structure": "a calculated one from the Alexandria database"}, "values": {"binding_energy_from_the_fermi_level_eV": 61.59, "binding_energy_shift_eV": 0.79, "initial_state_part_eV": 0.95, "screening_part_eV": -0.16, "counted_from": "the Fermi level", "reference_counted_from": "the Fermi level"}, "ground_state": {"method": "r²SCAN", "program": "Our DFT code, and our DFT code for spin–orbit coupling, in r²SCAN's locally collinear form", "energy_above_hull_meV_per_atom": 36, "magnetic_order": "antiferromagnetic"}, "notes_on_the_results": {"notes": ["The spins were started in the crystal's antiferromagnetic order. The reference, iridium, is calculated with no moments allowed, so any shift includes what the moments themselves do. The calculated moment on Ir, if it is real, would split the line into a multiplet. That is left out, since the level is averaged over both spins, so a spectrum's tallest peak may lie elsewhere. The hole changes its atom's valence moment from 0.6 to 0.1 μB. A real line then has satellites, and this is the energy of its best screened part.", "A magnetic oxide or halide that has no gap here may be a false metal, whose orbitals can rearrange throughout the supercell once the hole lowers the symmetry, and so make the hole too cheap. A cell of 116 atoms gives the same cost within 0.1 eV, which shows no sign of such a rearrangement. It doesn't tell whether the real crystal has a gap.", "The remaining notes are on the crystal's structure and ground state.", "Spin–orbit coupling takes the ground state's density of states at the Fermi level from 0.19 to 0.29 per eV per atom.", "By the formula's charges, its Ir has four 5d electrons, and in an octahedron spin–orbit coupling usually leaves such an ion with no moment (J = 0). So the real crystal may well have no moments on Ir, and no order of them. In our tests K₂OsBr₆ and Ba₂YIrO₆ kept their moments even with the coupling, though both are really non-magnetic (Warzanowski et al., doi:10.1103/PhysRevB.108.125120, 2023; and Hammerath et al., arXiv:1707.06027, 2017).", "Spin–orbit coupling takes the ground state's largest spin moment from 0.64 to 0.42 μB.", "The run with the coupling was started afresh, and also from larger moments. The starts ended within 0.1 meV per atom of each other, and the first is given.", "With spin–orbit coupling, Ir's spin density can point many ways within each atom, and r²SCAN has no unique form for that. The run with it takes the locally collinear form, which follows the spin's direction at each point. The gap and Ir's spin can depend strongly on that choice, and on the code. The projected form, which is our DFT code's default and takes only the spin along one axis, tends to give narrower gaps, and the multicollinear form wider ones. None is known to be the most accurate."]}, "run_times": {"this_property": ["VASP, r²SCAN ground state with its core levels, 2 runs: 13 s (1 atom, 24×24×24 k-mesh) and 62 min (58 atoms, 128 k-points, spin-polarised) on 16 vCPUs (AMD EPYC).", "VASP, r²SCAN ΔSCF core-level binding energy from a ground state and a core-hole run, 3 runs: from 4.0 min (27 atoms, 4×4×4 k-mesh) to 2.2 h (116 atoms, 16 k-points, spin-polarised) on 16 vCPUs, summing to 2.7 h.", "Together these used 60 vCPU-hours.", "Its runs, timed or not, include those on its reference."]}}